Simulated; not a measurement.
{"formula": "BaCaZnAs2", "space_group": "Cmc2_1", "property": "second-order optical susceptibility", "method": {"name": "r²SCAN perturbation theory to third order, for the electrons at low frequency with the ions held, on the structure from r²SCAN+rVV10", "program": "The DFT code, with our own scripts for the figures over directions", "known_error": "In our tests on CdTe, ZnGeP₂, GaAs and ZnO, whose gaps in r²SCAN are under 1.5 eV, the largest entries were 1.2, 1.2, 1.35 and 3.2 times those measured with infrared light (ZnO's by Zu et al., arXiv:2304.14532), and a smaller entry was far rougher."}, "notes": ["The response has local fields but no excitons, and keeps r²SCAN's own gap, which is about 0.8 eV on its k-mesh, though a mesh can miss the band edges.", "d is half of χ⁽²⁾, in Voigt's notation with x, y and z along a, b and c. Symmetry, and Kleinman's at low frequency, gives the entries that aren't listed, and all change sign in the inverted crystal.", "A powder's d is Kurtz and Perry's root mean square over orientations, which ignores phase matching. The largest d is a size, without its sign."], "caution": "The crystal's structure or ground state is in some doubt; see the notes after the results.", "structure": {"cell": {"a": 4.327, "b": 17.239, "c": 7.05}, "sites": [["Ba", "4a", 0, 0.2016, 0], ["Ca", "4a", 0, 0.023, 0.2969], ["Zn", "4a", 0, 0.4111, 0.1373], ["As", "4a", 0, 0.1578, 0.5457], ["As", "4a", 0, 0.4442, 0.5086]], "relaxed_in": "r²SCAN+rVV10", "starting_structure": "a guess, made by putting other elements into another crystal's structure, and relaxing or resizing it with learned potentials"}, "values": {"powder_d_pm_per_V": 4.97, "largest_d_with_pump_and_harmonic_polarised_alike_pm_per_V": 9.15, "light_polarised_for_that_d": "along c", "d_pm_per_V": {"d33": -9.15, "d32": -3.92, "d31": 2.73}, "refractive_indices_for_light_polarised": {"along a": 3.12, "along b": 3.107, "along c": 3.078}, "miller_ratio_pm_per_V": 0.008}, "ground_state": {"method": "r²SCAN+rVV10", "program": "dft", "energy_above_hull_meV_per_atom": 0, "magnetic_order": "none"}, "notes_on_the_results": {"notes": ["Miller's ratio is the powder's d over the cube of the mean linear susceptibility. The run bounds its own numerical error at 0.08 pm/V in an entry of d.", "The remaining notes are on the crystal's structure and ground state.", "At its size, the gap in r²SCAN+rVV10 is typically 20 to 40% too narrow, by our tests, and can be under half the real one."]}, "run_times": {"this_property": ["r²SCAN DFPT Raman tensors and χ⁽²⁾ with their ground state (10 atoms, 48 k-points, 750-point k-mesh for the density and further k-points of its own for the field's response): 42 min on 16 vCPUs (Intel Xeon)."]}}